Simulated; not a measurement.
{"formula": "Ba3Zr2S7", "space_group": "P4_2/mnm", "property": "relaxed structure and ground state", "method": {"name": "r²SCAN-L", "program": "VASP 6.6.1", "in_general": "The crystal is relaxed with density functional theory in VASP, a plane-wave PAW code, using r²SCAN-L, a meta-GGA functional that takes the density's Laplacian in place of the orbitals' kinetic energy, with spin. DFT starts from a learned potential's guess (PET-MAD or PET-OMat) where that lies near the starting structure, and from the starting structure too where the guess goes far. A few collinear magnetic orders are tried wherever a moment survives, and the relaxation keeps the starting symmetry unless such an order lowers it. All this is at 0 K, for perfectly ordered crystals, without zero-point energy, spin–orbit coupling, a Hubbard U or long-range dispersion forces. VASP gives the energies, forces and stresses, and our own optimiser moves the atoms and the cell, with the stress corrected for the finite cutoff. With moments it converges badly in VASP at these settings. In our tests on 16 small magnets a tenth of its runs failed, and only four crystals had a result after four or more hours on 16 CPUs. Four elements that it doesn't take here converged in it to energies that seem too low by over 0.1 eV per atom, and a compound could do the same.", "caveats": ["In our tests this functional took one or more elements, which it isn't run on, to energies that seem too low by over 0.1 eV per atom. A compound could do the same."]}, "structure": {"cell": {"a": 7.115, "c": 25.353}, "sites": [["Ba", "4f", 0.2458, 0.2458, 0], ["Ba", "8j", 0.2643, 0.2643, 0.1814], ["Zr", "8j", 0.2508, 0.2508, 0.4002], ["S", "4e", 0, 0, 0.1126], ["S", "4e", 0, 0, 0.4181], ["S", "4g", 0.2061, 0.7939, 0], ["S", "8h", 0, 0.5, 0.0958], ["S", "8j", 0.2147, 0.2147, 0.3019]], "relaxed_in": "r²SCAN-L", "starting_structure": "a measured one from the Crystallography Open Database", "before_relaxation": {"space_group": "P4_2/mnm", "cell": {"a": 7.057, "c": 25.371}, "sites": [["Ba", "4f", 0.2462, 0.2462, 0], ["Ba", "8j", 0.2605, 0.2605, 0.1815], ["Zr", "8j", 0.2503, 0.2503, 0.4002], ["S", "4e", 0, 0, 0.1089], ["S", "4e", 0, 0, 0.4159], ["S", "4g", 0.2141, 0.7859, 0], ["S", "8h", 0, 0.5, 0.0955], ["S", "8j", 0.2218, 0.2218, 0.302]]}}, "values": {"volume_Å3_per_atom": 26.74, "density_g_per_cm3": 4.24, "formation_energy_eV_per_atom": -2.131, "band_gap_eV": 1.04, "least_direct_gap_eV": 1.14, "magnetic_order": "none"}, "measured": ["Measured at 153 K: a = 7.057 Å and c = 25.371 Å (Hung et al., Acta Crystallographica C, 1997; COD 2006288). The relaxed volume is 1.6% larger. In the measured cell, the relaxed fractional coordinates put every atom within 0.10 Å of its measured place."], "notes_on_the_results": {"notes": ["Relaxed Ba₃Zr₂S₇: space group P4_2/mnm, 48 atoms in the primitive cell, 26.74 Å³ per atom, 4.24 g/cm³", "Neighbours: Ba1 has 12 S at 3.23 to 3.91 Å [BaS₁₂ cuboctahedron]. Ba2 has 9 S (7 at 3.10 to 3.46 and 2 at 3.94 Å). Zr has 6 S at 2.52 to 2.57 Å [ZrS₆ octahedron]. S1 and S3 have 2 Zr at 2.53 to 2.57 Å (161 to 165° apart) and 4 Ba (2 at 3.18 to 3.23 and 2 at 3.78 to 3.91 Å). S2 and S4 have 2 Zr at 2.52 to 2.56 Å (160 to 175° apart) and 4 Ba at 3.29 to 3.50 Å. S5 has 1 Zr at 2.52 Å and 5 Ba (1 at 3.10, 2 at 3.24 and 2 at 3.94 Å).", "Formation energy: −2.131 eV per atom, from bcc Ba (space group Im-3m), hcp Zr (space group P6_3/mmc) and orthorhombic S₈ (space group Fddd).", "Magnetism: no moments survive from a start with parallel spins.", "Band gap (r²SCAN-L): 1.04 eV, indirect, from M to Γ. The least direct gap is 1.14 eV, at Γ."]}, "run_times": {"this_calculation": ["The learned potential PET-MAD, first guess at the structure, which DFT may not use (48 atoms): 22 s on 4 vCPUs (AMD EPYC).", "VASP, r²SCAN-L single point, 2 runs (48 atoms): 20 min (18 k-points) and 26 min (9 k-points, spin-polarised, light settings) on 16 vCPUs (AMD EPYC).", "The learned potential PET-OMat, finite-difference Hessian to precondition DFT's relaxation (48 atoms): 13 s on 4 vCPUs (AMD EPYC).", "VASP, r²SCAN-L relaxation (48 atoms, 9 k-points, 3 steps): 26 min on 16 vCPUs (AMD EPYC).", "VASP, r²SCAN-L single point with band energies (48 atoms, 16 k-points, bands at 38 k-points): 74 min on 16 vCPUs (AMD EPYC).", "Together these used 39 vCPU-hours."]}}